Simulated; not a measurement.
{"formula": "CuAlSe2", "space_group": "I-42d", "property": "relaxed structure and ground state", "method": {"name": "PBE", "program": "VASP 6.6.1", "in_general": "The crystal is relaxed with density functional theory in VASP, a plane-wave PAW code, using PBE, a GGA functional, with spin. DFT starts from a learned potential's guess (PET-MAD or PET-OMat) where that lies near the starting structure, and from the starting structure too where the guess goes far. A few collinear magnetic orders are tried wherever a moment survives, and the relaxation keeps the starting symmetry unless such an order lowers it. All this is at 0 K, for perfectly ordered crystals, without zero-point energy, spin–orbit coupling, a Hubbard U or long-range dispersion forces. VASP gives the energies, forces and stresses, and our own optimiser moves the atoms and the cell, with the stress corrected for the finite cutoff."}, "structure": {"cell": {"a": 5.648, "c": 11.153}, "sites": [["Cu", "4a", 0, 0, 0], ["Al", "4b", 0, 0, 0.5], ["Se", "8d", 0.2518, 0.25, 0.125]], "relaxed_in": "PBE", "starting_structure": "a measured one from the Crystallography Open Database", "before_relaxation": {"space_group": "I-42d", "cell": {"a": 5.617, "c": 10.922}, "sites": [["Cu", "4a", 0, 0, 0], ["Al", "4b", 0, 0, 0.5], ["Se", "8d", 0.26, 0.25, 0.125]]}}, "values": {"volume_Å3_per_atom": 22.24, "density_g_per_cm3": 4.64, "formation_energy_eV_per_atom": -0.627, "band_gap_eV": 0.84, "least_direct_gap_eV": 0.84, "magnetic_order": "none"}, "measured": ["Measured at an unlisted temperature: a = 5.617 Å and c = 10.922 Å (Hahn et al., Zeitschrift für anorganische und allgemeine Chemie 271, 153, 1953; COD 1542202). The relaxed volume is 3.2% larger. In the measured cell, the relaxed fractional coordinates put every atom within 0.05 Å of its measured place."], "notes_on_the_results": {"notes": ["Relaxed CuAlSe₂: space group I-42d, 8 atoms in the primitive cell, 22.24 Å³ per atom, 4.64 g/cm³", "Neighbours: Cu has 4 Se at 2.44 Å [CuSe₄ tetrahedron]. Al has 4 Se at 2.43 Å [AlSe₄ tetrahedron]. Se has 2 Al at 2.43 Å and 2 Cu at 2.44 Å. The shortest Cu–Cu distance is 3.97 Å, Cu–Al 3.97 Å and Al–Al 3.97 Å.", "Formation energy: −0.627 eV per atom, from fcc Cu (space group Fm-3m), fcc Al (space group Fm-3m) and trigonal Se (space group P3_121).", "Magnetism: no moments survive from a start with parallel spins.", "Band gap (PBE): 0.84 eV, direct, at Γ."]}, "run_times": {"this_calculation": ["VASP, PBE single point, 3 runs (8 atoms): from 17 s (32 k-points, spin-polarised, light settings) to 40 s (147 k-points) on 16 vCPUs (Intel Xeon), summing to 80 s.", "The learned potential PET-OMat, finite-difference Hessian to precondition DFT's relaxation (8 atoms): 9 s on 4 vCPUs (AMD EPYC).", "VASP, PBE relaxation (8 atoms, 75 k-points, 2 steps): 20 s on 16 vCPUs (Intel Xeon).", "VASP, PBE single point with band energies (8 atoms, 147 k-points, bands at 73 k-points): 66 s on 16 vCPUs (Intel Xeon).", "Together these used 45 vCPU-minutes."]}}